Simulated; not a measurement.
{"case": "P in place of Sb at the interface of InAs on GaSb(001)", "method": "The results below are calculated by density functional theory, and not measured. Each follows the name of its functional. The learned potential PET-MAD relaxed 54 starting structures. From its lowest, r²SCAN in our DFT code (PAW, 500 eV, Gaussian smearing of 0.1 eV) relaxed 4 to 0.02 eV/Å on a shifted 3×3 k-mesh, and gave the listed sites' values on 5×5. The cell keeps the clean superlattice's size. HSE06, also in our DFT code, ran on the whole cell at r²SCAN's structures. Its value is its difference from r²SCAN on 2×2, added to r²SCAN's. Taking that on 2×2 with another shift instead moves the energies and shifts that are given by up to 0.01 eV. Band edges are the bulk crystal's in the same functional, placed in the cell by the potential at its atoms. For the lower density, only each region's lowest site, and any undistorted rival of a distorted one, were relaxed again by r²SCAN in a wider cell, with spin where they had it and values on 3×3. The meshes leave a change of under about 0.03 eV between the densities unresolved. A site has spin only where a moment is given. Nothing has spin–orbit coupling.", "check_against_measurements": "Eight partition energies, of B, P and As between Si or Ge and SiGe and of Be and Zn at junctions on GaAs and InP, were compared with values worked out from measured concentrations, after scaling to the measured alloy where that differed. r²SCAN had the preferred side right in all eight and missed them by 0.05 eV (root mean square), and HSE06 by 0.07 eV, against 0.12 eV for guessing no preference. Arsenic was tested only against Ge, and the values on Si are means over two ordered alloys, of which that with 25% Ge gave P no preference. No measurement tested the segregation energies to the interface itself, the shifts, the offsets, any interstitial, any other dopant or host, or any other sort of junction.", "numerical_checks": "In 13 cases at such junctions, r²SCAN single points in VASP came within 0.02 eV of our DFT code's for one segregation energy each and any shift, and a finer k-mesh moved those by up to 0.02 eV. A longer search found no lower site for that energy. In eight more, with Li, Na, Cu, Br, Tl, Pb, Sc and Cd, r²SCAN in VASP came within 0.03 eV.", "limits": "This is one ordered interface at 0 K, with one dopant atom in each cell. It has no steps, dislocations, vacancies, clusters or second phases, which can dominate a real sample, and nothing tests whether so much of the dopant would dissolve.", "interface": "Calculated figures here are r²SCAN's, unless another method is named. The cell is a coherent (001) superlattice of 32 Å of GaSb and 29 Å of InAs, in the zinc-blende structure, at r²SCAN's lattice constant of GaSb (a = 6.132 Å). The InAs is stretched by 0.4% in the plane. Both interfaces have In–Sb bonds. In r²SCAN the clean cell has no gap on a k-mesh through Γ, so a small shift of the bands can move charge between the layers. The atoms and the period were relaxed in r²SCAN from the ideal lattice's sites. No intermixed or stepped interface was tried, and there are no dislocations.", "definitions": "The segregation energy is that of the cell with P on the lowest site found at the interface, less that with it on the lowest found in one side's interior, both in place of Sb. It is negative where the dopant prefers the interface, which reaches from about 4.1 Å under the boundary to 3.2 Å over it. The boundary is the height at which GaSb, below, meets InAs. The energies in sites count from that lowest site at the interface. Every cell is neutral and has one dopant, so in an interior too the dopants form a sheet. Its carriers can pass to the other side, 1 to 2 nm away, so that reference isn't a bulk crystal's at a set Fermi level. The shift is the rise that the dopant gives to the bands of InAs against those of GaSb, from the electrostatic potential at each side's deep atoms, followed along its slope to the boundary. Only one of the cell's two interfaces is doped. An offset is the edge of InAs less that of GaSb. It wasn't tried in place of Ga, In or As or as an interstitial, where it may lie lower.", "dopant_density_in_1e14_per_cm2": 1.33, "segregation_energy_eV": {"from the interior of GaSb": {"r2SCAN": -0.12, "HSE06": -0.11}}, "band_offset_shift_eV": {"r2SCAN": 0.02, "HSE06": 0.02}, "lowest_site_at_the_interface": {"relaxed_in": "r2SCAN", "place": "the first atomic layer of GaSb", "sort": "in place of Sb", "height_over_the_boundary_A": -0.9, "neighbours": "2 Ga at 2.44 Å and 2 In at 2.60 Å", "replaces_atom": 81}, "band_offsets_eV": {"r2SCAN": {"clean": {"valence": -0.4, "conduction": -0.78}, "doped": {"valence": -0.38, "conduction": -0.76}}, "HSE06": {"clean": {"valence": -0.42, "conduction": -0.88}, "doped": {"valence": -0.4, "conduction": -0.86}}}, "at_a_lower_density_in_r2SCAN": {"dopant_density_in_1e14_per_cm2": 0.66, "segregation_energy_eV": {"from the interior of GaSb": -0.12}, "band_offset_shift_eV": 0.01, "neighbours_at_the_interface": "2 Ga at 2.42 Å and 2 In at 2.59 Å"}, "sites": [{"relaxed_in": "r2SCAN", "place": "the interior of GaSb", "sort": "in place of Sb", "height_over_the_boundary_A": -16.2, "neighbours": "4 Ga at 2.45 Å", "replaces_atom": 41, "counts_as_the_interface": false, "energy_eV": {"r2SCAN": 0.12, "HSE06": 0.11}}, {"relaxed_in": "r2SCAN", "place": "the seventh atomic layer of GaSb", "sort": "in place of Sb", "height_over_the_boundary_A": -10.1, "neighbours": "4 Ga at 2.45 Å", "replaces_atom": 57, "counts_as_the_interface": false, "energy_eV": {"r2SCAN": 0.12}}, {"relaxed_in": "r2SCAN", "place": "the third atomic layer of GaSb", "sort": "in place of Sb", "height_over_the_boundary_A": -3.9, "neighbours": "4 Ga at 2.45 Å", "replaces_atom": 73, "counts_as_the_interface": true, "energy_eV": {"r2SCAN": 0.12, "HSE06": 0.12}, "band_offset_shift_eV": {"r2SCAN": 0.0, "HSE06": 0.0}}, {"relaxed_in": "r2SCAN", "place": "the first atomic layer of GaSb", "sort": "in place of Sb", "height_over_the_boundary_A": -0.9, "neighbours": "2 Ga at 2.44 Å and 2 In at 2.60 Å", "replaces_atom": 81, "counts_as_the_interface": true, "energy_eV": {"r2SCAN": 0.0, "HSE06": 0.0}, "band_offset_shift_eV": {"r2SCAN": 0.02, "HSE06": 0.02}}], "change_in_an_electrons_potential_energy": {"about": "In r²SCAN, with the dopant on that lowest site: the median over the other atoms in slices of 4 Å, against the deep atoms of GaSb.", "height_over_the_boundary_A": [-30, -26, -22, -18, -14, -10, -6, -3, 2, 6, 10, 14, 18, 22, 26, 28], "eV": [0.0, 0.0, 0.0, 0.0, 0.0, 0.0, 0.01, 0.01, 0.02, 0.02, 0.01, 0.01, 0.01, 0.01, 0.0, 0.0]}, "structures": {"about": "Cartesian positions in Å, both relaxed in r²SCAN. The doped one has the lowest site at the interface, and began from PET-MAD's relaxed structure. Atoms count from 1.", "cell": [[8.672, 0.0, 0.0], [0.0, 8.672, 0.0], [0.0, 0.0, 61.5355]], "boundary_z": 32.34, "clean": ["Sb -0.001 2.169 0.822", "Sb -0.002 6.504 0.822", "Sb 4.335 2.169 0.822", "Sb 4.335 6.505 0.823", "Ga -0.002 0.000 2.342", "Ga -0.001 4.337 2.342", "Ga 4.335 0.001 2.343", "Ga 4.334 4.337 2.342", "Sb 2.166 0.001 3.878", "Sb 2.167 4.337 3.879", "Sb 6.503 0.001 3.879", "Sb 6.503 4.337 3.878", "Ga 2.166 2.169 5.411", "Ga 2.167 6.505 5.411", "Ga 6.503 2.169 5.411", "Ga 6.502 6.505 5.411", "Sb -0.001 2.169 6.945", "Sb -0.001 6.505 6.944", "Sb 4.335 2.169 6.944", "Sb 4.335 6.505 6.945", "Ga -0.001 0.001 8.478", "Ga -0.001 4.337 8.478", "Ga 4.335 0.001 8.478", "Ga 4.335 4.337 8.478", "Sb 2.167 0.001 10.011", "Sb 2.167 4.337 10.012", "Sb 6.503 0.001 10.012", "Sb 6.503 4.337 10.011", "Ga 2.167 2.169 11.545", "Ga 2.167 6.505 11.545", "Ga 6.503 2.169 11.545", "Ga 6.503 6.505 11.545", "Sb -0.001 2.169 13.078", "Sb -0.001 6.505 13.078", "Sb 4.335 2.169 13.078", "Sb 4.335 6.505 13.078", "Ga -0.001 0.001 14.612", "Ga -0.001 4.337 14.612", "Ga 4.335 0.001 14.612", "Ga 4.335 4.337 14.612", "Sb 2.167 0.001 16.145", "Sb 2.167 4.337 16.145", "Sb 6.503 0.001 16.145", "Sb 6.503 4.336 16.145", "Ga 2.167 2.169 17.678", "Ga 2.167 6.505 17.678", "Ga 6.503 2.168 17.679", "Ga 6.503 6.504 17.678", "Sb 0.000 2.168 19.212", "Sb -0.001 6.504 19.212", "Sb 4.335 2.168 19.212", "Sb 4.335 6.504 19.212", "Ga 0.000 0.000 20.745", "Ga 0.000 4.336 20.745", "Ga 4.336 0.000 20.745", "Ga 4.336 4.336 20.745", "Sb 2.168 0.000 22.279", "Sb 2.168 4.336 22.279", "Sb 6.504 0.000 22.279", "Sb 6.504 4.336 22.279", "Ga 2.168 2.168 23.812", "Ga 2.168 6.504 23.812", "Ga 6.504 2.168 23.812", "Ga 6.504 6.504 23.812", "Sb 0.000 2.168 25.345", "Sb 0.000 6.504 25.345", "Sb 4.336 2.168 25.345", "Sb 4.336 6.504 25.345", "Ga 0.000 0.000 26.879", "Ga 0.000 4.336 26.879", "Ga 4.336 0.000 26.879", "Ga 4.336 4.336 26.879", "Sb 2.168 0.000 28.411", "Sb 2.168 4.336 28.412", "Sb 6.504 0.000 28.412", "Sb 6.504 4.336 28.412", "Ga 2.168 2.168 29.947", "Ga 2.168 6.504 29.948", "Ga 6.504 2.168 29.948", "Ga 6.504 6.504 29.948", "Sb 0.000 2.168 31.468", "Sb 0.000 6.504 31.467", "Sb 4.336 2.168 31.467", "Sb 4.336 6.504 31.468", "In 0.000 0.000 33.227", "In 0.000 4.336 33.226", "In 4.336 0.000 33.226", "In 4.335 4.336 33.227", "As 2.168 0.000 34.748", "As 2.167 4.336 34.749", "As 6.504 0.000 34.748", "As 6.504 4.336 34.748", "In 2.168 2.168 36.273", "In 2.168 6.504 36.273", "In 6.504 2.168 36.272", "In 6.503 6.504 36.273", "As -0.001 2.168 37.792", "As 0.000 6.504 37.792", "As 4.336 2.167 37.792", "As 4.336 6.504 37.792", "In 0.000 0.000 39.313", "In -0.001 4.336 39.313", "In 4.336 0.000 39.313", "In 4.336 4.335 39.313", "As 2.168 0.000 40.833", "As 2.168 4.335 40.833", "As 6.504 0.000 40.833", "As 6.503 4.336 40.833", "In 2.168 2.168 42.353", "In 2.168 6.503 42.353", "In 6.504 2.168 42.353", "In 6.504 6.504 42.353", "As 0.000 2.167 43.873", "As 0.000 6.503 43.873", "As 4.336 2.168 43.873", "As 4.336 6.504 43.873", "In 0.000 -0.001 45.393", "In 0.000 4.335 45.392", "In 4.336 0.000 45.393", "In 4.336 4.336 45.393", "As 2.168 0.000 46.912", "As 2.168 4.336 46.913", "As 6.504 0.000 46.913", "As 6.504 4.335 46.912", "In 2.168 2.168 48.432", "In 2.168 6.504 48.433", "In 6.504 2.168 48.433", "In 6.504 6.503 48.432", "As 0.000 2.167 49.952", "As -0.001 6.504 49.952", "As 4.336 2.168 49.952", "As 4.336 6.504 49.953", "In 0.000 -0.001 51.473", "In 0.000 4.336 51.472", "In 4.336 0.000 51.472", "In 4.335 4.336 51.473", "As 2.168 0.000 52.992", "As 2.167 4.336 52.993", "As 6.503 0.000 52.992", "As 6.504 4.336 52.992", "In 2.167 2.167 54.512", "In 2.168 6.504 54.512", "In 6.504 2.168 54.512", "In 6.503 6.504 54.512", "As -0.001 2.168 56.033", "As -0.001 6.504 56.033", "As 4.335 2.168 56.033", "As 4.335 6.504 56.033", "In -0.001 -0.001 57.552", "In -0.001 4.336 57.552", "In 4.335 0.000 57.552", "In 4.334 4.336 57.552", "As 2.167 0.000 59.077", "As 2.167 4.336 59.078", "As 6.503 0.000 59.077", "As 6.503 4.336 59.076", "In 2.167 2.168 60.599", "In 2.167 6.504 60.599", "In 6.503 2.168 60.599", "In 6.502 6.503 60.598"], "doped": ["Sb -0.001 2.167 0.823", "Sb -0.001 6.503 0.823", "Sb 4.335 2.167 0.823", "Sb 4.335 6.503 0.823", "Ga -0.001 -0.001 2.347", "Ga -0.001 4.335 2.347", "Ga 4.335 -0.001 2.347", "Ga 4.335 4.335 2.348", "Sb 2.167 -0.001 3.888", "Sb 2.167 4.335 3.888", "Sb 6.503 -0.001 3.888", "Sb 6.503 4.335 3.888", "Ga 2.167 2.167 5.425", "Ga 2.167 6.503 5.424", "Ga 6.503 2.167 5.425", "Ga 6.503 6.503 5.424", "Sb -0.001 2.168 6.963", "Sb -0.001 6.504 6.963", "Sb 4.335 2.168 6.962", "Sb 4.335 6.504 6.962", "Ga -0.001 -0.001 8.500", "Ga -0.001 4.336 8.500", "Ga 4.335 0.000 8.499", "Ga 4.335 4.336 8.499", "Sb 2.167 0.000 10.038", "Sb 2.167 4.337 10.037", "Sb 6.502 0.000 10.038", "Sb 6.502 4.337 10.037", "Ga 2.167 2.168 11.574", "Ga 2.168 6.504 11.576", "Ga 6.502 2.168 11.574", "Ga 6.502 6.504 11.576", "Sb -0.001 2.169 13.110", "Sb -0.001 6.505 13.112", "Sb 4.335 2.169 13.112", "Sb 4.335 6.504 13.116", "Ga -0.001 0.001 14.648", "Ga -0.001 4.336 14.648", "Ga 4.335 0.003 14.652", "Ga 4.335 4.335 14.652", "Sb 2.165 0.003 16.187", "Sb 2.165 4.335 16.188", "Sb 6.505 0.003 16.187", "Sb 6.505 4.335 16.188", "Ga 2.162 2.169 17.729", "Ga 2.166 6.505 17.721", "Ga 6.508 2.169 17.729", "Ga 6.504 6.505 17.721", "Sb -0.001 2.169 19.277", "Sb -0.001 6.505 19.260", "Sb 4.335 2.169 19.259", "Sb 4.335 6.505 19.254", "Ga -0.001 -0.008 20.809", "Ga -0.001 4.346 20.809", "Ga 4.335 -0.001 20.792", "Ga 4.335 4.339 20.791", "Sb 2.176 -0.007 22.338", "Sb 2.176 4.345 22.338", "Sb 6.494 -0.008 22.338", "Sb 6.494 4.345 22.337", "Ga 2.168 2.168 23.860", "Ga 2.190 6.504 23.892", "Ga 6.502 2.168 23.858", "Ga 6.481 6.504 23.892", "Sb -0.002 2.168 25.385", "Sb 0.000 6.504 25.391", "Sb 4.336 2.168 25.395", "Sb 4.335 6.504 25.479", "Ga 0.001 0.000 26.917", "Ga 0.000 4.336 26.916", "Ga 4.337 0.046 26.985", "Ga 4.337 4.290 26.985", "Sb 2.136 0.033 28.486", "Sb 2.135 4.303 28.486", "Sb 6.538 0.032 28.486", "Sb 6.538 4.305 28.486", "Ga 2.009 2.169 30.090", "Ga 2.163 6.504 29.958", "Ga 6.668 2.168 30.088", "Ga 6.501 6.504 29.961", "P 0.001 2.167 31.473", "Sb -0.003 6.502 31.465", "Sb 4.338 2.166 31.456", "Sb 4.332 6.501 31.475", "In 0.002 0.125 33.078", "In 0.002 4.206 33.079", "In 4.337 0.014 33.213", "In 4.338 4.318 33.213", "As 2.133 0.028 34.670", "As 2.133 4.307 34.671", "As 6.541 0.028 34.670", "As 6.542 4.308 34.671", "In 2.162 2.168 36.228", "In 2.126 6.504 36.168", "In 6.506 2.168 36.228", "In 6.541 6.504 36.169", "As -0.002 2.166 37.752", "As -0.002 6.502 37.739", "As 4.335 2.167 37.737", "As 4.334 6.503 37.661", "In 0.000 -0.003 39.264", "In 0.000 4.336 39.263", "In 4.335 -0.022 39.230", "In 4.335 4.355 39.230", "As 2.177 -0.009 40.772", "As 2.177 4.341 40.771", "As 6.495 -0.009 40.771", "As 6.494 4.341 40.771", "In 2.176 2.167 42.288", "In 2.171 6.502 42.303", "In 6.496 2.166 42.288", "In 6.501 6.502 42.303", "As 0.000 2.166 43.806", "As 0.000 6.502 43.822", "As 4.336 2.166 43.823", "As 4.336 6.502 43.829", "In 0.000 0.002 45.340", "In 0.000 4.329 45.340", "In 4.336 -0.001 45.348", "In 4.336 4.332 45.349", "As 2.166 -0.001 46.869", "As 2.166 4.332 46.869", "As 6.506 -0.001 46.869", "As 6.506 4.332 46.869", "In 2.167 2.166 48.395", "In 2.166 6.502 48.391", "In 6.505 2.166 48.395", "In 6.505 6.502 48.391", "As 0.000 2.166 49.920", "As 0.000 6.502 49.918", "As 4.336 2.166 49.918", "As 4.336 6.502 49.915", "In 0.000 -0.003 51.443", "In 0.000 4.334 51.443", "In 4.336 -0.003 51.441", "In 4.336 4.335 51.441", "As 2.168 -0.003 52.967", "As 2.168 4.334 52.966", "As 6.503 -0.003 52.967", "As 6.503 4.334 52.966", "In 2.168 2.166 54.490", "In 2.168 6.502 54.491", "In 6.503 2.166 54.490", "In 6.503 6.502 54.491", "As 0.000 2.166 56.015", "As 0.000 6.502 56.016", "As 4.336 2.166 56.016", "As 4.335 6.502 56.017", "In -0.001 -0.002 57.540", "In 0.000 4.333 57.540", "In 4.335 -0.002 57.540", "In 4.336 4.334 57.540", "As 2.167 -0.002 59.069", "As 2.167 4.334 59.069", "As 6.504 -0.002 59.069", "As 6.504 4.334 59.069", "In 2.167 2.166 60.596", "In 2.167 6.502 60.595", "In 6.503 2.166 60.596", "In 6.503 6.502 60.595"]}, "run_times": ["r²SCAN relaxation in our DFT code, 5 runs (160 atoms): 330 to 585 s each on 16 vCPUs (AMD EPYC, Intel Xeon).", "search of the dopant's sites with the learned potential PET-MAD (160 atoms): 142 s on 16 vCPUs (AMD EPYC).", "r²SCAN single point in our DFT code, 5 runs (160 atoms): 329 to 370 s each on 32 vCPUs (AMD EPYC).", "HSE06 single point in our DFT code, 8 runs (160 atoms): 123 to 508 s each on 60 vCPUs (AMD EPYC, Intel Xeon).", "r²SCAN single point in our DFT code, 8 runs (160 atoms): 92 to 134 s each on 16 vCPUs (AMD EPYC).", "r²SCAN relaxation in our DFT code, 3 runs (320 atoms): 240 to 462 s each on 60 vCPUs (Intel Xeon).", "r²SCAN single point in our DFT code, 3 runs (320 atoms): 348 to 672 s each on 60 vCPUs (AMD EPYC, Intel Xeon).", "r²SCAN band edges of a bulk crystal in our DFT code, 4 runs (2 atoms): 5 to 9 s each on 16 vCPUs (AMD EPYC).", "HSE06 band edges of a bulk crystal in our DFT code, 2 runs (2 atoms): 11 to 12 s each on 16 vCPUs (AMD EPYC)."]}